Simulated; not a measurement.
{"formula": "HfAl2", "space_group": "P6_3/mmc", "property": "surface energy and work function", "of": {"face": "(1 0 -1 0)", "termination": "Hf2Al, with 2 Al at 0.75 Å beneath it as cut"}, "method": {"name": "r²SCAN on a slab", "program": "dft", "known_error": "In our r²SCAN tests, work functions were 0.2 eV too low on average and up to 0.7 (37 faces of 16 crystals), and five elements' mean surface energies within 21% of measurement; compounds' are untested."}, "notes": ["The surface stress is rough: in our test on one face of a metal, it went from 0.8 to 1.9 N/m with the mesh and the thickness.", "The cut breaks 35.4 Hf–Al (3.07 to 3.09 Å), 8.8 Al–Al (2.55 Å) and 8.8 Hf–Hf (3.22 Å) bonds per nm², for the two new faces together.", "The slab is bare and stoichiometric. A learned potential (PET-OMat) chose its cut and starting positions, from which r²SCAN relaxed it. A reconstruction may have been missed, and no other thickness was tried.", "The values leave out spin–orbit coupling."], "caution": "The crystal's structure or ground state is in some doubt; see the notes after the results.", "values": {"surface_energy_J_per_m2": 1.84, "work_function_eV": 3.93, "tensile_surface_stress_averaged_over_directions_N_per_m": 2.0, "outer_atoms_move_out_from_slab_middle_A": {"Hf": -0.17, "Al": 0.2}}, "structure": {"cell": {"a": 5.232, "c": 8.645}, "sites": [["Hf", "4f", "1/3", "2/3", 0.0643], ["Al", "2a", 0, 0, 0], ["Al", "6h", 0.8292, 0.6584, 0.25]], "relaxed_in": "r²SCAN", "starting_structure": "a calculated one from the Materials Project", "slab": {"atoms": 36, "thickness_A": 13.6, "surface_cell": {"a": 5.23, "b": 8.65, "gamma": 90.0}}}, "ground_state": {"method": "r²SCAN", "program": "dft", "energy_above_hull_meV_per_atom": 0, "magnetic_order": "none"}, "notes_on_the_results": {"notes": ["Another cut of this face gives 1.82 J/m².", "The remaining notes are on the crystal's structure and ground state.", "Learned potentials relaxed some other structures of this formula and put them higher, and DFT didn't calculate them, so one may still be lower."]}, "run_times": {"this_property": ["The learned potential PET-OMat, first guess at the structure, which DFT may not use (12 atoms): 8 s on 4 vCPUs (Intel Xeon).", "The learned potential PET-OMat, screening and relaxations of candidate slabs, 3 runs (at most 112 atoms): from 62 s (1 face) to 3.2 min (12 faces) on 16 vCPUs, summing to 5.5 min.", "r²SCAN relaxation in a fixed cell (24 atoms, 49 k-points, cell with vacuum, 5 steps): 56 s on 4 vCPUs (Intel Xeon 6975P-C).", "r²SCAN relaxation in a fixed cell (36 atoms, 35 k-points, cell with vacuum, 4 steps): 4 s on one H100 GPU.", "r²SCAN relaxation in a fixed cell, 4 runs (cell with vacuum): from 71 s to 3.5 min (both of those: 72 atoms, 16 k-points, 5 steps) on 16 vCPUs, summing to 8.1 min.", "r²SCAN single point, 5 runs: from 15 s (12 atoms, 968 k-points) to 8.4 min (24 atoms, 612 k-points) on 4 vCPUs, summing to 14 min.", "r²SCAN single point, 5 runs: from 62 s (12 atoms, 1,122 k-points) to 5.3 min (72 atoms, 36 k-points, cell with vacuum) on 16 vCPUs (Intel Xeon), summing to 14 min.", "Together these used 8.5 vCPU-hours and 4 s of an H100.", "These runs were for 6 cuts of its faces together."]}}